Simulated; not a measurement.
{"material": "amorphous Sb₂₇As₁₇Si₁₂Se₄₄", "nominal_atomic_percent": {"As": 17.0, "Sb": 27.0, "Se": 44.0, "Si": 12.0}, "how_its_cells_were_made": "A learned potential (a NEP) cooled 6 melts of about 100 atoms (starting temperature 1200 K) at 0.7 K/ps, under 0.3 GPa, and another, PET-MAD, annealed them. VASP, in r²SCAN+rVV10 without spin, then relaxed each glass's atoms and volume at 0 K. The melts were cooled under a load, which was chosen to bring six trial glasses near their measured densities. So fast a quench leaves more disorder than a real glass has, and the composition may really crystallise or unmix.", "cell": "Number 2 of 6. One cell's values scatter about the glass's.", "atoms_in_the_cell": {"As": 17, "Sb": 27, "Se": 44, "Si": 12}, "structure": {"method": "A learned potential's quench, last relaxed in r²SCAN+rVV10 by our DFT code.", "cubic_cell_side_angstrom": 14.406, "positions_angstrom": {"As": [[10.23, 3.16, 11.56], [13.11, 5.72, 10.05], [10.03, 13.32, 5.12], [13.58, 4.42, 12.09], [10.37, 4.73, 13.51], [0.9, 13.11, 4.65], [1.0, 10.98, 1.01], [11.57, 0.6, 4.18], [12.82, 9.21, 11.16], [11.86, 1.75, 6.32], [12.37, 6.2, 13.38], [14.17, 0.61, 1.4], [10.16, 9.72, 6.47], [11.48, 7.12, 11.28], [13.37, 13.51, 3.23], [5.39, 7.81, 13.38], [4.76, 10.17, 12.92]], "Sb": [[14.15, 6.68, 6.03], [9.85, 13.8, 7.79], [11.77, 3.28, 0.92], [13.81, 0.49, 7.55], [1.65, 3.92, 11.17], [2.11, 1.15, 4.52], [8.07, 2.99, 8.29], [13.57, 12.77, 0.14], [8.25, 10.58, 12.25], [6.94, 3.95, 3.96], [8.28, 5.48, 6.78], [2.39, 0.58, 1.69], [7.78, 7.17, 10.1], [5.77, 1.99, 2.07], [3.06, 6.8, 14.21], [7.39, 13.81, 13.51], [2.61, 12.31, 2.67], [8.71, 11.16, 8.25], [5.67, 4.07, 9.59], [1.08, 5.48, 3.72], [2.19, 11.03, 13.0], [11.93, 11.55, 5.58], [11.35, 3.92, 9.19], [8.52, 0.6, 11.12], [12.35, 12.55, 8.31], [6.36, 8.75, 1.31], [12.24, 1.45, 11.99]], "Se": [[7.29, 2.84, 0.06], [3.41, 5.62, 11.78], [9.88, 6.48, 8.63], [8.92, 10.76, 2.73], [5.4, 13.7, 8.23], [8.83, 8.32, 14.32], [10.65, 0.96, 0.32], [1.94, 10.92, 9.19], [14.0, 6.36, 1.76], [6.89, 5.91, 2.2], [6.99, 12.71, 11.08], [3.64, 4.57, 1.11], [2.43, 7.56, 8.29], [12.17, 9.54, 1.09], [13.78, 8.9, 4.46], [7.37, 1.68, 6.1], [6.86, 8.47, 5.07], [3.45, 10.13, 5.66], [9.87, 3.49, 2.75], [6.97, 11.88, 5.5], [9.38, 12.17, 13.94], [11.89, 5.42, 5.62], [7.39, 4.97, 11.35], [1.83, 2.14, 13.11], [3.46, 13.34, 13.21], [5.25, 1.85, 11.13], [14.31, 13.31, 12.03], [0.48, 4.06, 7.21], [3.87, 2.37, 7.57], [2.15, 0.11, 9.81], [6.27, 6.6, 8.02], [14.15, 3.21, 3.67], [5.49, 9.96, 8.47], [13.2, 8.96, 8.75], [13.47, 2.11, 9.7], [7.75, 0.3, 2.55], [10.52, 7.32, 3.2], [3.71, 7.92, 2.55], [5.64, 11.17, 0.52], [10.09, 10.34, 10.35], [0.65, 8.18, 11.6], [4.6, 0.09, 4.58], [4.56, 4.82, 4.74], [10.84, 13.83, 11.1]], "Si": [[5.68, 10.1, 6.17], [4.66, 5.89, 2.7], [10.03, 8.99, 1.71], [13.26, 3.57, 5.77], [1.87, 0.11, 12.09], [12.7, 7.99, 2.73], [4.22, 0.91, 9.36], [8.44, 10.15, 4.9], [0.96, 8.86, 9.46], [8.88, 1.9, 1.4], [5.3, 0.87, 6.58], [3.31, 9.65, 7.89]]}}, "density": {"method": "The volume that VASP's r²SCAN+rVV10 gave after the learned potential's quench.", "known_error": "It was about 4% under the measured density in 32 chalcogenide glasses and films.", "g_per_cm3": 4.65}, "thermal_conductivity": {"method": "Calculated by the harmonic theory of Allen and Feldman, in r²SCAN+rVV10 without spin, by our plane-wave PAW DFT code. That relaxed the cell's atoms again at its volume, to 0.003 eV/Å, and found its force constants by perturbation theory, at 300 eV and Γ. They were interpolated to 4×4×4 wavevectors, with the long-ranged forces of the Born charges. A mode's diffusivity sums its couplings to the others by the heat flux, and we gave that sum's delta function a Gaussian's standard deviation of 0.42 meV, which is four spacings of the lower half of the modes. The modes have Bose–Einstein statistics, and the structure is frozen at every temperature. Anharmonicity, the long free paths of sound waves, any electrons' heat and a film's interfaces are left out.", "known_error": "It usually reads low, and it failed its check on changes. For about 35 chalcogenide glasses and films at room temperature, it gave a median of about 0.75 of the measured value, and 0.6 to 1.15 for eight in ten. Most bulk selenides read about 0.7, as did Ge₂Sb₂Te₅, the best-measured film, while one laboratory's films and two Te-rich glasses mostly read high. It followed the changes among bulk Ge–Ga–Se glasses, but among like tellurides it did worse than assuming none. Other temperatures are unchecked, and many such glasses soften or crystallise below 600 K.", "at_300_k_w_per_m_k": 0.129, "along_x_y_and_z_at_300_k_w_per_m_k": [0.137, 0.124, 0.125], "by_temperature_w_per_m_k": {"100 K": 0.117, "150 K": 0.123, "200 K": 0.126, "250 K": 0.128, "300 K": 0.129, "400 K": 0.13, "500 K": 0.13, "600 K": 0.13}}, "dielectric_response": {"method": "Perturbation theory in r²SCAN+rVV10 by our DFT code, on one shifted k-point, with the ions' part from the harmonic modes at Γ. One soft mode can dominate that part in a cell.", "known_error": "These weren't checked against measurements, and defect levels in a quenched cell's gap can inflate them. In 99 chalcogenide cells the electronic constant was a median 6% above that of a method in VASP, and the static one 9%.", "electronic_dielectric_constant": 9.29, "static_dielectric_constant": 17.9, "mean_born_charges_e": {"As": -0.24, "Sb": 1.88, "Se": -1.67, "Si": 2.25}}, "run_times": ["r²SCAN+rVV10 relaxation, perturbation theory with a field and Allen–Feldman sums in our DFT code (100 atoms): 1,130 s on 16 vCPUs (AMD EPYC)."]}